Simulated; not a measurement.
{"formula": "Ca2Al3", "space_group": "Fdd2", "property": "electric field gradients and quadrupole couplings", "method": {"name": "r²SCAN", "program": "dft", "known_error": "In our tests on 74 crystals, 83 quadrupole couplings of various elements lay typically 10% from the measured ones, and within 25% four times in five, though small ones can be far off."}, "notes": ["The gradients are for atoms at rest. Vzz is the tensor's principal value of largest size. A coupling is the size of eQVzz/h, for the isotope's tabulated quadrupole moment Q (Stone, IAEA, INDC(NDS)-0833, 2021). A site's number counts its element's sites in the structure's order."], "caution": "Some of these results are doubtful; see the notes after them.", "structure": {"cell": {"a": 10.094, "b": 15.92, "c": 6.091}, "sites": [["Ca", "16b", 0.0798, 0.2005, 0], ["Al", "8a", 0, 0, 0.2295], ["Al", "16b", 0.0765, 0.1243, 0.5061]], "relaxed_in": "r²SCAN", "starting_structure": "a calculated one from the Alexandria database"}, "values": {"sites": {"Ca": {"Vzz_1e21_V_per_m2": 0.71, "asymmetry": 0.98, "isotope": "43Ca", "quadrupole_coupling_size_MHz": 0.698, "highest_NQR_line_MHz": 0.134}, "Al1": {"Vzz_1e21_V_per_m2": -0.87, "asymmetry": 0.61, "Vzz_axis": "towards a neighbouring Al", "isotope": "27Al", "quadrupole_coupling_size_MHz": 3.1, "highest_NQR_line_MHz": 0.873}, "Al2": {"Vzz_1e21_V_per_m2": 1.17, "asymmetry": 0.66, "Vzz_axis": "towards a neighbouring Al", "isotope": "27Al", "quadrupole_coupling_size_MHz": 4.15, "highest_NQR_line_MHz": 1.16}}}, "ground_state": {"method": "r²SCAN", "program": "dft", "energy_above_hull_meV_per_atom": 55, "magnetic_order": "none"}, "notes_on_the_results": {"notes": ["By Löwdin's projections, Al1's p orbital along the axis of Vzz holds 0.78 electrons, and the two across it 0.84 each on average; Al2's p orbital along the axis of Vzz holds 0.72 electrons, and the two across it 0.85 each on average. These counts move charge from anions to cations, so they compare only between sites with like neighbours, and to about 0.03 electron. In our tests an imbalance of under 0.2 electron followed the gradient poorly.", "At Ca, a coarser mesh of k-points may change the gradient by up to a quarter, or by 0.04 × 10²¹ V/m² where it is small.", "Where the asymmetry is near 1, Vzz's sign and axis say little."]}, "run_times": {"this_property": ["r²SCAN single point with electric field gradients, 2 runs (10 atoms): 11 s (768 k-points) and 15 s (1,620 k-points) on 16 vCPUs (AMD EPYC).", "r²SCAN single point (10 atoms, 384 k-points): 36 s on 4 vCPUs (Intel Xeon).", "Together these used 9.3 vCPU-minutes."]}}